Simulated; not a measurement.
{"formula": "Sr3CeFe2O9", "space_group": "P-3m1", "property": "magnetic ground state among collinear orders", "method": {"name": "r²SCAN+U (U = 1 eV on Ce and 2.5 eV on Fe)", "program": "dft", "known_error": "On oxides and halides with a U in our tests, it told rightly whether a magnet has a net moment or is an antiferromagnet in 158 of 184, missed measured ordered moments by 0.3 μB on average, and gave an order to 10 of 11 that really have none."}, "notes": ["The moments are spins alone, and a site's is that within a sphere whose radius is about 0.4 of its atom's shortest bond.", "A label such as O2 counts that element's sites, in the structure's order.", "The polarisation is averaged over about 0.1 eV."], "caution": "Some of these results are doubtful; see the notes after them.", "structure": {"cell": {"a": 5.638, "c": 7.142}, "sites": [["Sr", "1a", 0, 0, 0], ["Sr", "2d", "1/3", "2/3", 0.2927], ["Ce", "1b", 0, 0, 0.5], ["Fe", "2d", "1/3", "2/3", 0.8421], ["O", "3e", 0.5, 0, 0], ["O", "6i", 0.1742, 0.8258, 0.6899]], "relaxed_in": "r²SCAN+U (U = 1 eV on Ce and 2.5 eV on Fe)", "starting_structure": "a calculated one from the Alexandria database"}, "values": {"magnetic_order": "ferromagnetic", "kind_of_order_is_decided_in_this_method": true, "net_moment_μB_per_formula_unit": 8.0, "magnetisation_T": 0.47, "site_moments_μB": {"Ce": 0.07, "Fe": 3.47, "O2": 0.04}, "spin_polarisation_at_fermi_level_percent": 100, "whole_band_gap_of_the_insulating_spin_eV": 2.02, "list_of_orders": [{"order": "parallel spins", "energy_meV_per_magnetic_atom": 0}, {"order": "spins opposed in none of the Fe–Fe pairs at 3.96 Å and all at 5.87 Å", "energy_meV_per_magnetic_atom": 25}, {"order": "spins opposed in 1/6 of the Fe–Fe pairs at 3.96 Å and 1/3 at 5.87 Å", "energy_meV_per_magnetic_atom": 57}, {"order": "spins opposed in 1/3 of the Fe–Fe pairs at 3.96 Å and 2/3 at 5.87 Å", "energy_meV_per_magnetic_atom": 67}, {"order": "spins opposed in all of the Fe–Fe pairs at 3.96 Å and none at 5.87 Å", "energy_meV_per_magnetic_atom": 323}]}, "ground_state": {"method": "r²SCAN+U", "program": "dft", "energy_above_hull_meV_per_atom": 83}, "notes_on_the_results": {"notes": ["By their coarse meshes of k-points, the list's energies can be several meV off.", "The pairs that O bridges at over 140° are Fe–O–Fe at 3.96 Å (180°).", "This is the lowest state found from ten collinear starts. The list's distances and energies, per Fe, are from rougher runs with fewer k-points, on the structure relaxed from parallel spins. With the two compared states relaxed and with the full k-points, the best other state lies 24 meV per Fe higher. The list leaves out further states, from +88 up.", "The Fe ions lie on a symmetry axis and, by a rough count from the net moment, may have their d level partly filled, and no run started from a Jahn–Teller distortion that alternates from ion to ion. So r²SCAN+U could have missed a gap that needs such a distortion, or an order of the orbitals or charges.", "The electrons with a U may settle in several states, and this is the lowest that a search found in this cell.", "It is a half-metal, with its gap in the minority spin.", "The crystal comes out as a metal with its U, which suits insulators: a U favours moments, and an order of charges or orbitals that would open a gap can be missed."]}}